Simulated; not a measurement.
{"formula": "SrGeO3", "space_group": "Pm-3m", "property": "relaxed structure and ground state", "method": {"name": "r²SCAN+rVV10", "program": "dft", "in_general": "The crystal is relaxed with density functional theory in a plane-wave PAW code, using r²SCAN+rVV10, with spin. That is r²SCAN, a meta-GGA functional, with the nonlocal rVV10 term for dispersion forces. DFT starts from a learned potential's guess (PET-MAD or PET-OMat) where that lies near the starting structure, and from the starting structure too where the guess goes far. A few collinear magnetic orders are tried wherever a moment survives, and the relaxation keeps the starting symmetry unless such an order lowers it. All this is at 0 K, for perfectly ordered crystals, without zero-point energy, spin–orbit coupling or a Hubbard U."}, "values": {"volume_Å3_per_atom": 10.91, "density_g_per_cm3": 6.34, "formation_energy_eV_per_atom": -2.53, "cohesive_energy_eV_per_atom": 5.44, "band_gap_eV": 1.05, "least_direct_gap_eV": 1.82, "magnetic_order": "none"}, "structure": {"cell": {"a": 3.793}, "sites": [["Sr", "1a", 0, 0, 0], ["Ge", "1b", 0.5, 0.5, 0.5], ["O", "3c", 0, 0.5, 0.5]], "relaxed_in": "r²SCAN+rVV10", "starting_structure": "a measured one from the Crystallography Open Database", "before_relaxation": {"space_group": "Pm-3m", "cell": {"a": 3.797}, "sites": [["Sr", "1a", 0, 0, 0], ["Ge", "1b", 0.5, 0.5, 0.5], ["O", "3c", 0, 0.5, 0.5]]}}, "measured": ["Measured at 298 K: a = 3.797 Å (Nakatsuka et al., Journal of Mineralogical and Petrological Sciences 113, 280, 2018; COD 1551299). That crystal was made under high pressure. The relaxed volume is 0.3% smaller."], "notes_on_the_results": {"notes": ["Relaxed SrGeO₃: space group Pm-3m, 5 atoms in the primitive cell, 10.91 Å³ per atom, 6.34 g/cm³", "Neighbours: Sr has 12 O at 2.68 Å [SrO₁₂ cuboctahedron]. Ge has 6 O at 1.90 Å [GeO₆ octahedron]. O has 2 Ge at 1.90 Å (180° apart) and 4 Sr at 2.68 Å. The shortest Sr–Ge distance is 3.28 Å, Sr–Sr 3.79 Å and Ge–Ge 3.79 Å.", "Formation energy: −2.530 eV per atom, from fcc Sr (space group Fm-3m, ferromagnetic in r²SCAN+rVV10, unlike the real metal; the moments lower it by about 8 meV per atom), Ge (space group Fd-3m) and O₂ molecules.", "Magnetism: no moments survive from a start with parallel spins.", "Band gap (r²SCAN+rVV10): 1.05 eV, indirect, from R to Γ. The least direct gap is 1.82 eV, at Γ."]}, "run_times": {"this_calculation": ["The learned potential PET-MAD, first guess at the structure, which DFT may not use (5 atoms): 11 s on 4 vCPUs (Intel Xeon).", "r²SCAN+rVV10 single point, 2 runs (5 atoms): 4 s (256 k-points, spin-polarised) and 4 s (686 k-points) on 4 vCPUs (AMD EPYC).", "r²SCAN+rVV10 relaxation (5 atoms, 500 k-points, 5 steps): 6 s on 4 vCPUs (AMD EPYC).", "r²SCAN+rVV10 single point with band energies, 2 runs (5 atoms, 256 k-points): 4 s (bands at 16 k-points) and 5 s (bands at 72 k-points) on 4 vCPUs (AMD EPYC).", "Together these used 2.3 vCPU-minutes."]}}